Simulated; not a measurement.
{"formula": "V4Al5", "space_group": "C2/m", "property": "magnetic ground state among collinear orders", "method": {"name": "r²SCAN", "program": "dft", "known_error": "On metals of V to Ni other than oxides and halides in our tests, it told rightly whether a magnet has a net moment or is an antiferromagnet in 82 of 96, made strong magnets' net moments 14% too large on average, and gave moments to 13 of 22 that have no magnetic order. Its competing phases and elements may have used any of our builds. Put on one zero, their energies agreed within 0.13 meV per atom in nine of ten, but about one magnetic run in fifty ended in another state."}, "notes": ["The moments are spins alone, and a site's is that within a sphere whose radius is about 0.4 of its atom's shortest bond.", "A label such as V1 counts that element's sites, in the structure's order.", "Plain r²SCAN's moments in the antiferromagnetic metals that we tested were about right where the measured ones are large, but 1 to 2 μB too high where those are about 2 μB or less. Plain r²SCAN also gives moments, small or large, to many metals that have no magnetic order.", "r²SCAN's large moments on V made several metals' volumes over 5% too large in our tests."], "caution": "Some of these results are doubtful; see the notes after them.", "structure": {"cell": {"a": 9.504, "b": 3.36, "c": 8.817, "beta": 109.51}, "sites": [["V", "4i", 0.0113, 0, 0.3366], ["V", "4i", 0.3475, 0, 0.7787], ["Al", "2a", 0, 0, 0], ["Al", "4i", 0.3306, 0, 0.1211], ["Al", "4i", 0.3318, 0, 0.4388]], "relaxed_in": "r²SCAN", "starting_structure": "a calculated one from the Alexandria database"}, "values": {"magnetic_order": "antiferromagnetic", "kind_of_order_is_decided_in_this_method": true, "net_moment_μB_per_formula_unit": 0.0, "site_moments_μB": {"V1": [1.61, -1.61], "V2": [1.46, -1.46]}, "list_of_orders": [{"order": "spins opposed in all of the V1–V2 pairs at 2.55 Å, all at 3.07 Å, none of the V1–V1 pairs at 3.18 Å and all of the V2–V2 pairs at 4.16 Å", "energy_meV_per_magnetic_atom": -9.7}, {"order": "spins opposed in all of the V1–V2 pairs at 2.55 Å, all at 3.07 Å, none of the V1–V1 pairs at 3.18 Å and none of the V2–V2 pairs at 4.16 Å", "energy_meV_per_magnetic_atom": 0}, {"order": "the ground state's order (spins opposed in all of the V1–V2 pairs at 2.55 Å, none at 3.07 Å, all of the V1–V1 pairs at 3.18 Å and all of the V2–V2 pairs at 4.16 Å)", "energy_meV_per_magnetic_atom": 1.7}]}, "ground_state": {"method": "r²SCAN", "program": "dft", "energy_above_hull_meV_per_atom": 68}, "notes_on_the_results": {"notes": ["By their coarse meshes of k-points, the list's energies can be several meV off.", "Spins are opposed in all of the V1–V2 pairs at 2.56 Å and in all of the V1–V1 pairs at 2.96 Å.", "This is the lowest state found from 25 collinear starts. The list's distances and energies, per V, are from rougher runs with fewer k-points, on the structure relaxed from parallel spins. With the two compared states relaxed and with the full k-points, this state lies 31 meV per V below the state that parallel spins led to. The order that is lowest in the list ends 15.9 meV per V above this one. Some spins of a parallel start turned over by themselves, so there is no relaxed parallel state to compare with. The list leaves out further states, from +33 up.", "This order ends lower than in the list, after a relaxation that strains the crystal by up to 2.7% and shifts atoms by up to 0.08 Å."]}}